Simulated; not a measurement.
{"formula": "HgCd4Cl8", "space_group": "C2/m", "property": "refractive index and optical absorption", "method": {"name": "r²SCAN+rVV10 by independent particles, moved to HSE06's gap, without excitons, local fields, phonons or spin–orbit coupling", "program": "dft", "known_error": "In our tests on 54 crystals with direct gaps over 1.2 eV, it missed the refractive index measured below the gap by 3% on average, while Abbe numbers were about a quarter too high, and absorption near the edge was often only half the measured."}, "notes": ["If p, d or f levels of Hg form a band edge, spin–orbit coupling mixes them, which can brighten a weak or forbidden transition, though not one that parity forbids.", "The onsets share the error of HSE06's gap. In our tests on 31 oxides and halides of Zn, Cd, Ga, In, Ge, Sn or Sb, HSE06's gap was nearly always narrower than the measured one, by 0.55 eV on average.", "Coordinates of k are in the reciprocal axes of the conventional cell.", "The remaining notes are on the crystal's structure and ground state.", "The gap of a halide in r²SCAN+rVV10 is typically 25 to 35% too narrow, by our tests."], "caution": "Some of these results are doubtful; see the notes after them.", "values": {"refractive_index_at_long_wavelengths": 1.93, "electronic_permittivity": 3.74, "refractive_index_at_589_nm": 1.99, "refractive_index_at_589_nm_by_polarisation": {"along c": 1.97, "perpendicular to the bc plane": 1.99, "along b": 2.02}, "birefringence_at_long_wavelengths": 0.044, "birefringence_at_589_nm": 0.054, "abbe_number": null, "onset_of_direct_absorption_at_1_per_μm_eV": 3.38, "onset_above_band_gap_eV": 1.18, "onset_of_direct_absorption_at_10_per_μm_eV": 3.51, "direct_absorption_at_589_nm_per_μm": 0, "efficiency_of_an_ideal_solar_cell_0.5_μm_thick_by_direct_absorption_percent": 1.1}, "structure": {"cell": {"a": 18.231, "b": 3.843, "c": 12.434, "beta": 129.7}, "sites": [["Hg", "2a", 0, 0, 0], ["Cd", "4i", 0.1449, 0, 0.4626], ["Cd", "4i", 0.3371, 0, 0.173], ["Cl", "4i", 0.0405, 0, 0.7479], ["Cl", "4i", 0.2889, 0, 0.9202], ["Cl", "4i", 0.3332, 0, 0.6594], ["Cl", "4i", 0.3749, 0, 0.4157]], "relaxed_in": "r²SCAN+rVV10", "starting_structure": "a calculated one from the Alexandria database"}, "ground_state": {"method": "r²SCAN+rVV10", "program": "dft", "energy_above_hull_meV_per_atom": 38, "magnetic_order": "none"}, "notes_on_the_results": {"notes": ["Every transition is moved up by 0.39 eV, which makes the least direct gap 3.37 eV, as in HSE06. The band gap in HSE06 is 2.19 eV, and without phonons nothing is absorbed between the two.", "The transition across r²SCAN+rVV10's least direct gap, at the zone-boundary point k = (0.5, 0.5, −0.5), is weak: its Kane energy 2|p|²/m is 0.40 eV, as a mean over polarisations. The first transition at that point whose mean Kane energy is 1 eV or more lies 1.11 eV higher.", "The polarisations' onsets lie close together: their spread, from where one reaches 1 per μm to where all do, is 0.07 eV.", "Up to 10 eV, the mean ε₂, smoothed by 0.1 eV, has peaks of 1.0 at 3.6 eV, 1.3 at 4.5 eV, 4.2 at 6.3 eV and 5.1 at 8.1 eV.", "The mean index rises by 0.0494 from 656 to 486 nm, for an Abbe number of 20.1, which doesn't count, since with phonons the crystal would absorb some of that light across its indirect gap.", "Sunlight (AM1.5G) offers 10.7 mA/cm² above the band gap of 2.19 eV, of which a film 500 nm thick on a mirror, with no reflection at its front, absorbs 0.6 by direct transitions. With only the radiative loss of a perfect absorber with that gap, a film's efficiency would be 1.1%. With so indirect a gap a real film also absorbs with a phonon's help, as silicon does, and could be far more efficient."]}, "run_times": {"this_property": ["HSE06 single point with band energies (13 atoms, 36 k-points, bands at 5 k-points): 37 s on 16 vCPUs (Intel Xeon).", "r²SCAN+rVV10 single point with independent-particle optics (13 atoms, 60 k-points, 139 bands, k·p interpolation between the k-points): 2.0 min on 4 vCPUs (Intel Xeon).", "r²SCAN+rVV10 single point with independent-particle optics (13 atoms, 60 k-points, 1 k-point for the optics, 27 empty bands): 58 s on 4 vCPUs (Intel Xeon).", "Together these used 22 vCPU-minutes."]}}